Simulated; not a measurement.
{"material": "amorphous SiO₂/largely crystalline HfO₂ with an oxide layer of 50% Ca and 50% Mg, at 10.9×10¹⁴ cations/cm²", "family": "thinner and thicker dipole layers between amorphous silica and largely crystalline hafnia", "design": {"dopant": "Ca", "codopant": "Mg", "share": 50, "cations": 12}, "added_cations_1e14_per_cm2": {"Ca": 5.44, "Mg": 5.44}, "method": "Learned potentials made this structure. NEP89 quenched the two films, and PET-MAD relaxed them, and then, with every mass set to 25 u, melted the middle of the stack at 5000 K, held it at 3200 K for 4.5 ps, cooled it to 1400 K in 9 ps and then to 100 K, and relaxed it. r²SCAN at 500 eV (PAW, Γ point, dipole correction) then relaxed it for up to 12 steps, towards 0.12 eV/Å. Atoms tagged 0 stayed where the potentials put them, and those tagged 2 moved as one body. The undoped stacks' and crystalline oxides' values were calculated beforehand in the DFT code, with the same PAW files. A threshold shift is the vacuum step of a blank, which is the same stack with a layer of HfO₂, less this stack's. The blank's layer has as many cations as this one. What HSE06 adds to the blank is taken from a blank with eight. No cell was tested for whether bonds still join the silica to the hafnia.", "check_against_measurements": "At this dose the method failed its check. With La, Al and Y, mean shifts from the blank were 0.37 V off, where predicting no shift gives 0.29, though the three came out in the measured order. From the stack with no layer, which wasn't the check's zero, they were 0.20 V off. The measured values were interpolated or scaled from other doses, and the other elements and quantities are unchecked at this one. No measured shift was compared for Ca. Measured with Mg alone, in other stacks: −0.2 V (Ritzenthaler et al., ICICDT 2015) and −0.5 V (Sato et al., VLSI Symposium 2008), both at unknown doses.", "limits": "There is no silicon channel, gate metal or fixed charge, and the layer was put at the interface by hand. The potentials have no explicit long-range electrostatics. PET-MAD's energies favour large dipoles more than r²SCAN's do, so it probably exaggerates differences between layers. The slab's free faces can set its gap. The melt's height is fixed by an assumed volume for each oxide, which the added thickness mostly repeats.", "note": "This is one small glass. Its step scatters from glass to glass by 0.6 to 1.2 V, depending on the layer, so only the mean of many is a prediction. A state's shares are as the DFT code divides it among the atoms, and another division would give other shares.", "zero_of_the_shifts": "The blank only adds HfO₂ to HfO₂, which should shift nothing, yet its vacuum step lies 0.41 ± 0.05 V from that of the stack with no layer, for an unknown cause. So the zero of these shifts is unsure by about that much, and those from the blank were mostly more negative than the measured ones.", "threshold_shift_of_all_cells_V": {"mean": -1.0, "standard_error": 0.08, "cells": 127, "mean_from_the_stack_with_no_layer": -0.579}, "r2SCAN": {"vacuum_step_hafnia_less_silica_eV": -0.859, "slab_gap_eV": 4.329, "highest_filled_state_shares": {"Si": 0.01, "O": 0.95, "Hf": 0.02, "Ca": 0.01, "Mg": 0.0}, "lowest_empty_state_shares": {"Si": 0.06, "O": 0.61, "Hf": 0.12, "Ca": 0.11, "Mg": 0.11}, "threshold_shift_V": -0.489, "largest_force_left_eV_per_angstrom": 0.103, "dopants": {"Ca": {"effective_coordination_number": 5.27, "oxygen_bond_angstrom": 2.356, "share_of_its_oxygens_on_Si": 0.76, "share_of_its_oxygens_on_Hf": 0.42}, "Mg": {"effective_coordination_number": 3.9, "oxygen_bond_angstrom": 1.99, "share_of_its_oxygens_on_Si": 0.77, "share_of_its_oxygens_on_Hf": 0.32}}, "Si_O_Si_bridges": 36, "oxygens_on_one_Si": 24, "O_O_bonds": 0}, "structure_from_the_learned_potentials": {"cell_angstrom": [10.5, 10.5, 29.0], "elements": "Si O Si Si Si O O O O Si O O Si O O O O O Si O O Si O O Si Si O Si O Si O O O O Si O O Si O Si O O O Si Si O Si Si Si O Si O O O Si O O O O O O O O Si O O O O O Si O O O Hf Hf Hf Hf Hf Hf O Hf O Hf O O O O O Hf Hf O O O O Hf O O O Hf O O O O O Hf O O O O Hf Hf Hf Hf O O O O O O O O Hf O Hf O O O Hf O O O O Hf O O O O Hf O Hf O O Hf O O Ca Mg Ca Ca Mg O Ca Mg Ca O Mg Mg Mg O O O O O Ca O O O O", "tags": "111101100011101111100011001001100010010001111001001111000110010000110111121221211111212122211222211112121211212212112211112112211122112222221222111111111111111111111111", "positions_angstrom": [[9.718, 8.021, 11.836], [0.586, 7.227, 12.498], [6.068, 5.885, 15.246], [2.358, 7.425, 9.476], [8.864, 7.868, 6.287], [1.122, 2.957, 9.832], [1.756, 6.179, 10.384], [5.533, 2.681, 6.624], [7.373, 4.471, 5.984], [2.384, 2.802, 8.84], [1.708, 7.181, 16.002], [9.201, 3.892, 10.178], [5.48, 3.572, 11.146], [10.433, 10.126, 8.515], [5.059, 10.311, 10.436], [8.746, 1.074, 9.714], [9.5, 7.643, 10.237], [3.188, 1.564, 9.61], [8.136, 7.494, 9.352], [9.747, 3.645, 5.336], [7.304, 3.575, 8.429], [9.928, 2.061, 5.716], [6.745, 4.314, 11.855], [3.238, 0.725, 15.006], [4.35, 5.27, 8.744], [6.373, 3.944, 7.135], [2.535, 8.684, 10.451], [0.784, 9.171, 7.503], [3.167, 4.187, 8.625], [0.854, 3.133, 14.937], [2.5, 5.474, 12.972], [6.188, 0.344, 5.606], [8.029, 0.079, 7.451], [1.421, 7.861, 8.189], [1.355, 5.84, 11.919], [2.064, 2.247, 7.377], [4.922, 0.519, 7.958], [7.264, 0.831, 16.495], [10.311, 8.581, 6.366], [8.949, 4.845, 6.117], [3.718, 6.763, 8.824], [0.682, 1.954, 16.069], [8.544, 7.401, 12.744], [8.464, 4.56, 8.958], [4.769, 1.086, 9.493], [1.906, 10.106, 6.82], [2.13, 1.106, 6.243], [10.464, 3.272, 10.952], [5.07, 1.144, 6.458], [5.334, 5.141, 7.476], [6.178, 9.308, 11.07], [3.175, 7.787, 13.922], [5.628, 2.368, 10.004], [7.728, 5.926, 9.488], [7.746, 10.481, 5.845], [3.649, 1.097, 5.66], [9.071, 6.394, 5.612], [5.001, 4.985, 10.246], [5.743, 1.072, 16.088], [9.815, 1.931, 7.345], [0.899, 1.515, 5.245], [8.075, 10.117, 15.74], [9.45, 4.824, 7.674], [9.256, 0.728, 8.284], [8.181, 7.773, 7.772], [7.981, 8.925, 5.406], [1.516, 2.154, 13.738], [10.164, 1.959, 11.778], [8.751, 1.072, 5.128], [1.934, 0.591, 14.089], [6.989, 8.461, 9.938], [0.32, 4.58, 11.908], [10.129, 9.1, 17.58], [7.027, 9.214, 23.443], [5.362, 7.577, 18.278], [8.777, 6.63, 22.344], [5.274, 1.378, 22.341], [3.481, 5.164, 19.809], [5.275, 6.627, 22.345], [2.096, 4.121, 15.347], [6.974, 4.957, 19.719], [7.239, 0.854, 18.17], [10.001, 0.247, 16.377], [5.16, 9.052, 19.802], [1.774, 0.009, 23.812], [7.227, 3.598, 18.152], [0.03, 5.221, 21.864], [8.792, 3.883, 20.183], [0.026, 9.216, 23.443], [1.775, 6.628, 22.348], [0.022, 10.47, 21.859], [1.735, 1.007, 20.213], [1.863, 4.018, 19.536], [3.523, 10.465, 21.857], [0.026, 3.964, 23.445], [7.026, 2.491, 22.053], [1.773, 2.814, 23.869], [7.156, 6.32, 18.269], [8.748, 7.658, 18.56], [3.703, 8.879, 17.703], [8.825, 6.404, 20.198], [8.777, 8.065, 23.87], [10.288, 1.045, 18.26], [5.275, 0.006, 23.814], [6.923, 10.12, 19.799], [0.026, 7.747, 22.053], [0.024, 6.551, 18.23], [0.76, 10.132, 14.853], [8.773, 0.007, 23.818], [3.489, 10.3, 19.64], [8.777, 1.379, 22.343], [3.526, 9.214, 23.442], [0.058, 10.231, 19.771], [1.775, 8.068, 23.872], [5.321, 1.025, 20.191], [5.301, 6.458, 20.133], [7.027, 10.464, 21.858], [3.525, 7.74, 22.056], [8.839, 9.067, 19.984], [5.696, 7.172, 16.186], [1.78, 6.485, 20.151], [2.969, 6.026, 14.87], [0.025, 2.498, 22.05], [1.875, 7.518, 18.06], [1.717, 9.095, 19.381], [7.026, 7.741, 22.054], [8.772, 5.256, 23.815], [0.034, 5.06, 19.672], [8.732, 1.087, 20.279], [3.498, 1.064, 18.082], [5.276, 2.814, 23.868], [3.522, 5.213, 21.862], [8.746, 2.457, 18.766], [7.427, 5.034, 15.475], [7.023, 5.215, 21.86], [3.524, 2.491, 22.054], [5.273, 5.256, 23.817], [3.524, 3.963, 23.445], [8.777, 2.815, 23.871], [1.773, 1.38, 22.34], [5.093, 3.998, 19.652], [5.276, 8.066, 23.868], [7.026, 3.962, 23.443], [1.775, 5.257, 23.824], [6.261, 6.445, 13.726], [1.616, 2.381, 18.118], [3.441, 8.74, 12.224], [3.956, 2.873, 14.279], [5.359, 2.316, 18.317], [5.844, 6.196, 11.838], [4.42, 3.103, 12.218], [1.221, 0.2, 10.799], [4.058, 10.474, 16.538], [7.009, 8.595, 13.939], [5.326, 8.179, 11.883], [1.355, 8.334, 14.314], [8.78, 3.976, 16.339], [8.76, 0.584, 11.531], [2.266, 10.26, 12.748], [10.081, 3.817, 17.994], [9.969, 3.921, 14.707], [7.039, 8.793, 18.172], [4.682, 4.967, 15.219], [8.398, 5.048, 13.306], [7.138, 10.088, 12.102], [3.514, 6.288, 18.097], [10.01, 9.588, 11.914], [8.495, 1.94, 16.392]]}, "structure_after_r2SCAN": {"cell_angstrom": [10.5, 10.5, 29.0], "elements": "Si O Si Si Si O O O O Si O O Si O O O O O Si O O Si O O Si Si O Si O Si O O O O Si O O Si O Si O O O Si Si O Si Si Si O Si O O O Si O O O O O O O O Si O O O O O Si O O O Hf Hf Hf Hf Hf Hf O Hf O Hf O O O O O Hf Hf O O O O Hf O O O Hf O O O O O Hf O O O O Hf Hf Hf Hf O O O O O O O O Hf O Hf O O O Hf O O O O Hf O O O O Hf O Hf O O Hf O O Ca Mg Ca Ca Mg O Ca Mg Ca O Mg Mg Mg O O O O O Ca O O O O", "tags": "111101100011101111100011001001100010010001111001001111000110010000110111121221211111212122211222211112121211212212112211112112211122112222221222111111111111111111111111", "positions_angstrom": [[9.747, 8.03, 11.771], [0.602, 7.241, 12.448], [6.154, 5.874, 15.052], [2.366, 7.429, 9.457], [8.864, 7.868, 6.287], [1.114, 2.931, 9.818], [1.77, 6.186, 10.356], [5.533, 2.681, 6.624], [7.373, 4.471, 5.984], [2.384, 2.802, 8.84], [1.706, 7.176, 15.794], [9.214, 3.89, 10.16], [5.534, 3.551, 11.08], [10.433, 10.126, 8.515], [5.078, 10.32, 10.426], [8.775, 1.083, 9.72], [9.584, 7.645, 10.168], [3.185, 1.561, 9.6], [8.188, 7.51, 9.344], [9.747, 3.645, 5.336], [7.304, 3.575, 8.429], [9.928, 2.061, 5.716], [6.842, 4.244, 11.722], [3.314, 0.739, 14.784], [4.35, 5.27, 8.744], [6.373, 3.944, 7.135], [2.556, 8.7, 10.396], [0.784, 9.171, 7.503], [3.167, 4.187, 8.625], [0.98, 3.186, 14.746], [2.516, 5.491, 12.941], [6.188, 0.344, 5.606], [8.029, 0.079, 7.451], [1.421, 7.861, 8.189], [1.379, 5.853, 11.889], [2.064, 2.247, 7.377], [4.922, 0.519, 7.958], [7.321, 0.879, 16.176], [10.311, 8.581, 6.366], [8.949, 4.845, 6.117], [3.718, 6.763, 8.824], [0.74, 1.973, 15.819], [8.539, 7.394, 12.61], [8.461, 4.565, 8.96], [4.76, 1.084, 9.482], [1.906, 10.106, 6.82], [2.13, 1.106, 6.243], [10.471, 3.273, 10.943], [5.07, 1.144, 6.458], [5.334, 5.141, 7.476], [6.227, 9.336, 11.038], [3.268, 7.814, 13.805], [5.633, 2.37, 9.917], [7.744, 5.947, 9.517], [7.746, 10.481, 5.845], [3.649, 1.097, 5.66], [9.071, 6.394, 5.612], [5.042, 4.982, 10.21], [5.801, 1.133, 15.76], [9.815, 1.931, 7.345], [0.899, 1.515, 5.245], [8.12, 10.131, 15.466], [9.45, 4.824, 7.674], [9.256, 0.728, 8.284], [8.181, 7.773, 7.772], [7.981, 8.925, 5.406], [1.652, 2.231, 13.537], [10.155, 1.983, 11.798], [8.751, 1.072, 5.128], [2.012, 0.648, 13.873], [7.086, 8.526, 9.918], [0.334, 4.607, 11.847], [10.207, 9.124, 17.278], [7.056, 9.274, 23.12], [5.386, 7.633, 17.999], [8.806, 6.69, 22.021], [5.304, 1.438, 22.018], [3.521, 5.201, 19.482], [5.304, 6.687, 22.022], [2.226, 4.118, 15.27], [7.009, 5.003, 19.402], [7.287, 0.912, 17.844], [10.051, 0.28, 16.092], [5.196, 9.106, 19.51], [1.803, 0.069, 23.489], [7.278, 3.641, 17.852], [0.059, 5.281, 21.542], [8.824, 3.923, 19.89], [0.055, 9.276, 23.12], [1.804, 6.688, 22.025], [0.052, 10.53, 21.536], [1.771, 1.074, 19.892], [1.889, 4.074, 19.263], [3.553, 10.525, 21.534], [0.055, 4.024, 23.122], [7.056, 2.551, 21.73], [1.802, 2.874, 23.546], [7.177, 6.368, 17.962], [8.777, 7.705, 18.253], [3.73, 8.915, 17.429], [8.837, 6.448, 19.881], [8.806, 8.125, 23.548], [10.318, 1.083, 17.963], [5.304, 0.066, 23.491], [6.962, 10.18, 19.485], [0.056, 7.807, 21.73], [0.032, 6.582, 17.942], [0.843, 10.171, 14.614], [8.803, 0.067, 23.495], [3.53, 10.361, 19.343], [8.806, 1.439, 22.02], [3.555, 9.274, 23.119], [0.093, 10.277, 19.472], [1.805, 8.128, 23.549], [5.365, 1.087, 19.86], [5.316, 6.508, 19.815], [7.057, 10.524, 21.535], [3.554, 7.8, 21.733], [8.877, 9.116, 19.664], [5.768, 7.247, 15.878], [1.829, 6.554, 19.813], [3.084, 6.064, 14.804], [0.054, 2.558, 21.728], [1.884, 7.564, 17.83], [1.76, 9.156, 19.118], [7.056, 7.801, 21.731], [8.802, 5.316, 23.492], [0.059, 5.097, 19.368], [8.753, 1.129, 19.967], [3.557, 1.109, 17.775], [5.305, 2.874, 23.545], [3.551, 5.273, 21.539], [8.786, 2.501, 18.479], [7.565, 5.122, 15.286], [7.052, 5.275, 21.537], [3.554, 2.551, 21.731], [5.303, 5.316, 23.494], [3.554, 4.023, 23.122], [8.806, 2.875, 23.548], [1.802, 1.44, 22.017], [5.126, 4.045, 19.322], [5.305, 8.126, 23.545], [7.055, 4.022, 23.12], [1.805, 5.317, 23.501], [6.292, 6.356, 13.512], [1.677, 2.424, 17.848], [3.527, 8.786, 12.116], [4.109, 2.854, 14.213], [5.401, 2.376, 17.983], [5.983, 6.194, 11.63], [4.466, 3.093, 12.136], [1.202, 0.213, 10.701], [4.142, 10.483, 16.276], [6.966, 8.534, 13.867], [5.393, 8.167, 11.793], [1.422, 8.336, 14.16], [8.901, 4.02, 16.089], [8.766, 0.604, 11.549], [2.351, 10.32, 12.542], [10.148, 3.839, 17.72], [10.116, 4.003, 14.51], [7.06, 8.849, 17.867], [4.804, 4.928, 15.149], [8.488, 5.05, 13.129], [7.142, 10.118, 12.099], [3.547, 6.322, 17.748], [10.028, 9.594, 11.864], [8.55, 1.98, 16.047]]}, "run_times": ["melt and quench of 2 cells with the learned potential PET-MAD, 64 runs (168 atoms): 3,122 to 6,261 s each on 4 vCPUs (AMD EPYC, Intel Xeon).", "r²SCAN relaxation, 127 runs (168 atoms): 114 to 1,164 s each on 16 vCPUs (AMD EPYC, Intel Xeon).", "HSE06 single point, 4 runs (168 atoms): 612 to 856 s each on 16 vCPUs (AMD EPYC, Intel Xeon)."]}